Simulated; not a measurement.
{"material": "amorphous Ga₀.₆P₀.₄O₁.₉ on GaN", "family": "amorphous insulators on GaN and silicon carbide", "design": {"channel": "GaN", "host": "Ga", "guest": "P", "share": 0.4, "nitrogen": 0}, "what": "one periodic stack of amorphous Ga₀.₆P₀.₄O₁.₉ and GaN(0001), with two interfaces", "formula": "Ga145H18N120O89P17", "method": "Quenched from the melt with the learned potential PET-MAD, and partly relaxed in r²SCAN with the channel's inner planes held. The barriers use this stack's line-up, HSE06 edges for the channel, and dielectric-dependent PBE0 edges for the vibrating glass. The channel is two mirrored halves, whose backs are capped with hydrogen and face each other across a gap.", "check_against_measurements": {"summary": "Barriers for holes were compared with 18 photoemission values from three groups, mostly of simple oxides on GaN. A change of insulator within one group's values was 0.63 eV off, against 1.03 eV for predicting no change, but among the metal oxides alone it was hardly better than predicting no change. Barriers for electrons failed the same check (1.6 eV off, no better than no change), and oxynitrides, the interface's own dipole and the other properties are unchecked.", "properties": {"barrier for holes": {"bar": "missed, with an error in a change of 0.63 eV, where 0.5 was allowed and predicting no change gives 1.03", "least_change_taken_as_resolved": "0.65 eV"}}, "failed": {"barrier for electrons": "an error in a change of 1.63 eV, against a bar of 0.50 and 1.60 for predicting no change"}}, "known_limit": "Against 12 measured cases on GaN and SiC, ten of this method's conduction edges were within about 0.8 eV, as often high as low. MgO's was about 3 eV too low, and that of an oxide of Al and Ti 1.5 eV too high. So a change in the barrier for electrons between insulators was no better than predicting none.", "caveats": ["By our own rule, a cell is partly crystallised if its cations' strongest Bragg peak is over half a perfect crystal's. Glassy ones have 0.15 to 0.4 of it, and some lie between.", "The hybrid's gaps of these glasses can miss those of real films by about 2 eV either way. Silica's is 9.9 eV against a measured 8.9 (Afanas'ev and Stesmans, 2000), and MgO's barriers on GaN are 2.3 eV for holes and 0.1 for electrons, against a measured 1.2 and 2.8 (Supardan and colleagues, 2019)."], "against_photoemission": "This very pair wasn't compared. In the check's Ga₂O₃ on GaN, the insulator's conduction edge over the channel's valence edge is 0.38 eV below one group's measured value, and the barrier for holes is within 0.1 eV of one group's measured value. This design may miss by another amount.", "quench_ps": 13.8, "partly_crystallised": false, "strongest_bragg_peak_of_the_cations": 0.366, "barriers_ev": {"electrons": 1.203, "holes": 2.873}, "r2scan_gap_at_one_k_point_ev": 2.149, "largest_force_left_ev_angstrom": 0.115, "structure_from_learned_potential": {"lattice_angstrom": [[9.567, 5.524, 0.0], [-9.567, 5.524, 0.0], [0.0, 0.0, 49.003]], "sites_fractional": [["Ga", 0.9994, 0.4988, 0.5703], ["Ga", 0.1681, 0.8341, 0.5731], ["Ga", 0.9978, 0.0006, 0.5741], ["Ga", 0.1669, 0.3282, 0.5746], ["Ga", 0.3303, 0.6611, 0.5767], ["Ga", 0.3295, 0.1726, 0.5716], ["Ga", 0.501, 0.4905, 0.5725], ["Ga", 0.665, 0.8349, 0.5731], ["Ga", 0.4987, 0.0002, 0.5713], ["Ga", 0.6643, 0.328, 0.5726], ["Ga", 0.8295, 0.6661, 0.5666], ["Ga", 0.8332, 0.1685, 0.572], ["N", 0.1684, 0.6683, 0.56], ["N", 0.3308, 0.0033, 0.5601], ["N", 0.1582, 0.162, 0.5584], ["N", 0.3383, 0.4972, 0.5607], ["N", 0.4969, 0.8311, 0.5598], ["N", 0.5036, 0.3304, 0.5581], ["N", 0.6641, 0.668, 0.559], ["N", 0.8312, 0.9989, 0.5602], ["N", 0.6664, 0.1659, 0.5578], ["N", 0.8299, 0.4988, 0.5597], ["N", 0.9997, 0.8321, 0.5601], ["N", 0.0, 0.3321, 0.5582], ["Ga", 0.1684, 0.6673, 0.5202], ["Ga", 0.3333, 0.0011, 0.5199], ["Ga", 0.1651, 0.1668, 0.5195], ["Ga", 0.3335, 0.4996, 0.5207], ["Ga", 0.4991, 0.8324, 0.5201], ["Ga", 0.5007, 0.3331, 0.5191], ["Ga", 0.6646, 0.667, 0.519], ["Ga", 0.8333, 0.0001, 0.5202], ["Ga", 0.6669, 0.1666, 0.5191], ["Ga", 0.8326, 0.4981, 0.519], ["Ga", 0.002, 0.8352, 0.5195], ["Ga", 0.0004, 0.3323, 0.5194], ["N", 0.0, 0.5, 0.5065], ["N", 0.1667, 0.8333, 0.5065], ["N", 0.0, 0.0, 0.5065], ["N", 0.1667, 0.3333, 0.5065], ["N", 0.3333, 0.6667, 0.5065], ["N", 0.3333, 0.1667, 0.5065], ["N", 0.5, 0.5, 0.5065], ["N", 0.6667, 0.8333, 0.5065], ["N", 0.5, 0.0, 0.5065], ["N", 0.6667, 0.3333, 0.5065], ["N", 0.8333, 0.6667, 0.5065], ["N", 0.8333, 0.1667, 0.5065], ["Ga", 0.0, 0.5, 0.4666], ["Ga", 0.1667, 0.8333, 0.4666], ["Ga", 0.0, 0.0, 0.4666], ["Ga", 0.1667, 0.3333, 0.4666], ["Ga", 0.3333, 0.6667, 0.4666], ["Ga", 0.3333, 0.1667, 0.4666], ["Ga", 0.5, 0.5, 0.4666], ["Ga", 0.6667, 0.8333, 0.4666], ["Ga", 0.5, 0.0, 0.4666], ["Ga", 0.6667, 0.3333, 0.4666], ["Ga", 0.8333, 0.6667, 0.4666], ["Ga", 0.8333, 0.1667, 0.4666], ["N", 0.1667, 0.6667, 0.4535], ["N", 0.3333, 1.0, 0.4535], ["N", 0.1667, 0.1667, 0.4535], ["N", 0.3333, 0.5, 0.4535], ["N", 0.5, 0.8333, 0.4535], ["N", 0.5, 0.3333, 0.4535], ["N", 0.6667, 0.6667, 0.4535], ["N", 0.8333, 1.0, 0.4535], ["N", 0.6667, 0.1667, 0.4535], ["N", 0.8333, 0.5, 0.4535], ["N", 0.0, 0.8333, 0.4535], ["N", 1.0, 0.3333, 0.4535], ["Ga", 0.1667, 0.6667, 0.4136], ["Ga", 0.3333, 1.0, 0.4136], ["Ga", 0.1667, 0.1667, 0.4136], ["Ga", 0.3333, 0.5, 0.4136], ["Ga", 0.5, 0.8333, 0.4136], ["Ga", 0.5, 0.3333, 0.4136], ["Ga", 0.6667, 0.6667, 0.4136], ["Ga", 0.8333, 1.0, 0.4136], ["Ga", 0.6667, 0.1667, 0.4136], ["Ga", 0.8333, 0.5, 0.4136], ["Ga", 0.0, 0.8333, 0.4136], ["Ga", 1.0, 0.3333, 0.4136], ["N", 0.0, 0.5, 0.4005], ["N", 0.1667, 0.8333, 0.4005], ["N", 0.0, 0.0, 0.4005], ["N", 0.1667, 0.3333, 0.4005], ["N", 0.3333, 0.6667, 0.4005], ["N", 0.3333, 0.1667, 0.4005], ["N", 0.5, 0.5, 0.4005], ["N", 0.6667, 0.8333, 0.4005], ["N", 0.5, 0.0, 0.4005], ["N", 0.6667, 0.3333, 0.4005], ["N", 0.8333, 0.6667, 0.4005], ["N", 0.8333, 0.1667, 0.4005], ["Ga", 0.0, 0.5, 0.3606], ["Ga", 0.1667, 0.8333, 0.3606], ["Ga", 0.0, 0.0, 0.3606], ["Ga", 0.1667, 0.3333, 0.3606], ["Ga", 0.3333, 0.6667, 0.3606], ["Ga", 0.3333, 0.1667, 0.3606], ["Ga", 0.5, 0.5, 0.3606], ["Ga", 0.6667, 0.8333, 0.3606], ["Ga", 0.5, 0.0, 0.3606], ["Ga", 0.6667, 0.3333, 0.3606], ["Ga", 0.8333, 0.6667, 0.3606], ["Ga", 0.8333, 0.1667, 0.3606], ["N", 0.1667, 0.6667, 0.3475], ["N", 0.3333, 1.0, 0.3475], ["N", 0.1667, 0.1667, 0.3475], ["N", 0.3333, 0.5, 0.3475], ["N", 0.5, 0.8333, 0.3475], ["N", 0.5, 0.3333, 0.3475], ["N", 0.6667, 0.6667, 0.3475], ["N", 0.8333, 1.0, 0.3475], ["N", 0.6667, 0.1667, 0.3475], ["N", 0.8333, 0.5, 0.3475], ["N", 0.0, 0.8333, 0.3475], ["N", 1.0, 0.3333, 0.3475], ["H", 0.3333, 1.0, 0.3267], ["H", 0.1667, 0.1667, 0.3267], ["H", 0.3333, 0.5, 0.3267], ["H", 0.5, 0.8333, 0.3267], ["H", 0.6667, 0.6667, 0.3267], ["H", 0.6667, 0.1667, 0.3267], ["H", 0.8333, 0.5, 0.3267], ["H", 0.0, 0.8333, 0.3267], ["H", 1.0, 0.3333, 0.3267], ["Ga", 0.0067, 0.5006, 0.9976], ["Ga", 0.151, 0.8205, 0.0012], ["Ga", 0.9971, 0.9967, 0.9968], ["Ga", 0.1645, 0.3246, 0.9996], ["Ga", 0.3353, 0.6616, 0.9995], ["Ga", 0.3333, 0.1641, 0.0013], ["Ga", 0.5018, 0.4974, 0.0033], ["Ga", 0.6709, 0.8315, 0.0009], ["Ga", 0.4994, 0.9976, 0.9978], ["Ga", 0.6677, 0.3318, 0.0024], ["Ga", 0.8488, 0.6687, 0.9996], ["Ga", 0.8318, 0.1651, 0.9981], ["N", 0.171, 0.6642, 0.0129], ["N", 0.3267, 0.991, 0.0113], ["N", 0.1635, 0.1593, 0.0132], ["N", 0.3307, 0.4938, 0.0132], ["N", 0.5008, 0.8293, 0.0119], ["N", 0.5003, 0.3306, 0.0145], ["N", 0.6753, 0.6647, 0.0133], ["N", 0.8343, 1.0, 0.0122], ["N", 0.6644, 0.1627, 0.0137], ["N", 0.839, 0.4979, 0.0128], ["N", 0.9989, 0.8392, 0.015], ["N", 0.0012, 0.3314, 0.012], ["Ga", 0.1669, 0.6658, 0.0527], ["Ga", 0.3327, 0.9984, 0.0522], ["Ga", 0.1651, 0.1648, 0.0526], ["Ga", 0.3318, 0.4988, 0.053], ["Ga", 0.5, 0.8332, 0.0522], ["Ga", 0.5002, 0.3327, 0.0538], ["Ga", 0.6693, 0.6673, 0.053], ["Ga", 0.8347, 0.0009, 0.0521], ["Ga", 0.6668, 0.1654, 0.0527], ["Ga", 0.835, 0.5004, 0.0527], ["Ga", 0.9997, 0.835, 0.0536], ["Ga", 0.9997, 0.3329, 0.0519], ["N", 0.0, 0.5, 0.0661], ["N", 0.1667, 0.8333, 0.0661], ["N", 0.0, 0.0, 0.0661], ["N", 0.1667, 0.3333, 0.0661], ["N", 0.3333, 0.6667, 0.0661], ["N", 0.3333, 0.1667, 0.0661], ["N", 0.5, 0.5, 0.0661], ["N", 0.6667, 0.8333, 0.0661], ["N", 0.5, 0.0, 0.0661], ["N", 0.6667, 0.3333, 0.0661], ["N", 0.8333, 0.6667, 0.0661], ["N", 0.8333, 0.1667, 0.0661], ["Ga", 0.0, 0.5, 0.106], ["Ga", 0.1667, 0.8333, 0.106], ["Ga", 0.0, 0.0, 0.106], ["Ga", 0.1667, 0.3333, 0.106], ["Ga", 0.3333, 0.6667, 0.106], ["Ga", 0.3333, 0.1667, 0.106], ["Ga", 0.5, 0.5, 0.106], ["Ga", 0.6667, 0.8333, 0.106], ["Ga", 0.5, 0.0, 0.106], ["Ga", 0.6667, 0.3333, 0.106], ["Ga", 0.8333, 0.6667, 0.106], ["Ga", 0.8333, 0.1667, 0.106], ["N", 0.1667, 0.6667, 0.1191], ["N", 0.3333, 1.0, 0.1191], ["N", 0.1667, 0.1667, 0.1191], ["N", 0.3333, 0.5, 0.1191], ["N", 0.5, 0.8333, 0.1191], ["N", 0.5, 0.3333, 0.1191], ["N", 0.6667, 0.6667, 0.1191], ["N", 0.8333, 1.0, 0.1191], ["N", 0.6667, 0.1667, 0.1191], ["N", 0.8333, 0.5, 0.1191], ["N", 0.0, 0.8333, 0.1191], ["N", 1.0, 0.3333, 0.1191], ["Ga", 0.1667, 0.6667, 0.159], ["Ga", 0.3333, 1.0, 0.159], ["Ga", 0.1667, 0.1667, 0.159], ["Ga", 0.3333, 0.5, 0.159], ["Ga", 0.5, 0.8333, 0.159], ["Ga", 0.5, 0.3333, 0.159], ["Ga", 0.6667, 0.6667, 0.159], ["Ga", 0.8333, 1.0, 0.159], ["Ga", 0.6667, 0.1667, 0.159], ["Ga", 0.8333, 0.5, 0.159], ["Ga", 0.0, 0.8333, 0.159], ["Ga", 1.0, 0.3333, 0.159], ["N", 0.0, 0.5, 0.1721], ["N", 0.1667, 0.8333, 0.1721], ["N", 0.0, 0.0, 0.1721], ["N", 0.1667, 0.3333, 0.1721], ["N", 0.3333, 0.6667, 0.1721], ["N", 0.3333, 0.1667, 0.1721], ["N", 0.5, 0.5, 0.1721], ["N", 0.6667, 0.8333, 0.1721], ["N", 0.5, 0.0, 0.1721], ["N", 0.6667, 0.3333, 0.1721], ["N", 0.8333, 0.6667, 0.1721], ["N", 0.8333, 0.1667, 0.1721], ["Ga", 0.0, 0.5, 0.212], ["Ga", 0.1667, 0.8333, 0.212], ["Ga", 0.0, 0.0, 0.212], ["Ga", 0.1667, 0.3333, 0.212], ["Ga", 0.3333, 0.6667, 0.212], ["Ga", 0.3333, 0.1667, 0.212], ["Ga", 0.5, 0.5, 0.212], ["Ga", 0.6667, 0.8333, 0.212], ["Ga", 0.5, 0.0, 0.212], ["Ga", 0.6667, 0.3333, 0.212], ["Ga", 0.8333, 0.6667, 0.212], ["Ga", 0.8333, 0.1667, 0.212], ["N", 0.1667, 0.6667, 0.2251], ["N", 0.3333, 1.0, 0.2251], ["N", 0.1667, 0.1667, 0.2251], ["N", 0.3333, 0.5, 0.2251], ["N", 0.5, 0.8333, 0.2251], ["N", 0.5, 0.3333, 0.2251], ["N", 0.6667, 0.6667, 0.2251], ["N", 0.8333, 1.0, 0.2251], ["N", 0.6667, 0.1667, 0.2251], ["N", 0.8333, 0.5, 0.2251], ["N", 0.0, 0.8333, 0.2251], ["N", 1.0, 0.3333, 0.2251], ["H", 0.3333, 1.0, 0.2459], ["H", 0.1667, 0.1667, 0.2459], ["H", 0.3333, 0.5, 0.2459], ["H", 0.5, 0.8333, 0.2459], ["H", 0.6667, 0.6667, 0.2459], ["H", 0.6667, 0.1667, 0.2459], ["H", 0.8333, 0.5, 0.2459], ["H", 0.0, 0.8333, 0.2459], ["H", 1.0, 0.3333, 0.2459], ["O", 0.7737, 0.138, 0.6085], ["O", 0.5724, 0.4475, 0.7806], ["O", 0.6803, 0.8335, 0.7867], ["P", 0.8824, 0.4412, 0.6959], ["O", 0.832, 0.838, 0.8305], ["P", 0.1902, 0.5809, 0.9435], ["O", 0.3625, 0.3843, 0.7518], ["O", 0.7799, 0.5913, 0.8206], ["O", 0.0867, 0.4385, 0.6487], ["O", 0.7449, 0.6159, 0.9516], ["P", 0.5776, 0.5671, 0.8963], ["O", 0.7135, 0.6093, 0.6496], ["O", 0.8776, 0.6219, 0.763], ["O", 0.0007, 0.1218, 0.8421], ["O", 0.9762, 0.7932, 0.9126], ["O", 0.3214, 0.6341, 0.9613], ["O", 0.8206, 0.1642, 0.9615], ["P", 0.2597, 0.2396, 0.9464], ["O", 0.8443, 0.7221, 0.7034], ["P", 0.0778, 0.4225, 0.6177], ["P", 0.9423, 0.0779, 0.7529], ["P", 0.0898, 0.1258, 0.8674], ["Ga", 0.8177, 0.3467, 0.8924], ["Ga", 0.829, 0.9671, 0.8077], ["O", 0.4825, 0.3776, 0.6499], ["O", 0.869, 0.2351, 0.8774], ["O", 0.5734, 0.0706, 0.7655], ["O", 0.5372, 0.809, 0.7448], ["Ga", 0.0762, 0.2949, 0.6689], ["Ga", 0.7565, 0.4934, 0.7876], ["O", 0.9921, 0.9728, 0.6102], ["O", 0.8706, 0.5166, 0.6715], ["O", 0.3018, 0.6773, 0.6955], ["O", 0.1949, 0.0827, 0.8565], ["O", 0.3237, 0.2676, 0.6019], ["P", 0.0286, 0.4307, 0.7962], ["O", 0.3565, 0.2145, 0.9649], ["O", 0.1889, 0.1184, 0.9262], ["O", 0.9115, 0.891, 0.6665], ["O", 0.5871, 0.4432, 0.9071], ["O", 0.9086, 0.1362, 0.6607], ["Ga", 0.8541, 0.8982, 0.701], ["O", 0.3213, 0.8603, 0.6536], ["O", 0.5033, 0.5313, 0.9661], ["O", 0.679, 0.2585, 0.917], ["O", 0.3818, 0.0347, 0.8136], ["O", 0.6633, 0.2932, 0.6101], ["P", 0.5752, 0.518, 0.6359], ["Ga", 0.6662, 0.1615, 0.9495], ["O", 0.1604, 0.1971, 0.6566], ["O", 0.6, 0.5099, 0.6053], ["O", 0.1926, 0.5025, 0.9176], ["O", 0.0429, 0.538, 0.7064], ["O", 0.0078, 0.8044, 0.8052], ["P", 0.8999, 0.7475, 0.828], ["O", 0.0591, 0.2782, 0.6088], ["O", 0.0705, 0.7807, 0.6544], ["O", 0.7969, 0.46, 0.8671], ["Ga", 0.8894, 0.7023, 0.6663], ["O", 0.7776, 0.1018, 0.8157], ["O", 0.2164, 0.5427, 0.7392], ["P", 0.5343, 0.7743, 0.7751], ["Ga", 0.0117, 0.9685, 0.9249], ["O", 0.4163, 0.7488, 0.6117], ["Ga", 0.6301, 0.9926, 0.7324], ["O", 0.0585, 0.4857, 0.9607], ["O", 0.706, 0.6581, 0.8791], ["O", 0.7063, 0.3299, 0.8063], ["O", 0.4896, 0.3054, 0.8475], ["Ga", 0.7826, 0.5959, 0.73], ["O", 0.5051, 0.0172, 0.9614], ["O", 0.6057, 0.5718, 0.7367], ["O", 0.8048, 0.0853, 0.7532], ["Ga", 0.9059, 0.221, 0.8429], ["P", 0.6518, 0.1542, 0.6196], ["Ga", 0.3546, 0.1385, 0.8367], ["Ga", 0.7407, 0.104, 0.6773], ["O", 0.1584, 0.27, 0.9628], ["O", 0.8581, 0.2941, 0.6924], ["O", 0.8788, 0.5287, 0.9154], ["O", 0.1906, 0.8256, 0.61], ["O", 0.2321, 0.8606, 0.7633], ["O", 0.1662, 0.2801, 0.8764], ["P", 0.1901, 0.545, 0.7086], ["Ga", 0.6962, 0.4271, 0.9341], ["O", 0.1496, 0.4038, 0.7898], ["O", 0.9722, 0.0559, 0.7826], ["O", 0.5828, 0.6609, 0.9217], ["O", 0.9706, 0.9445, 0.9609], ["O", 0.1764, 0.409, 0.6975], ["O", 0.4378, 0.8055, 0.7918], ["Ga", 0.195, 0.3817, 0.7552], ["O", 0.7892, 0.439, 0.7196], ["O", 0.9052, 0.3424, 0.7764], ["O", 0.5559, 0.8322, 0.6561], ["O", 0.932, 0.9574, 0.7356], ["Ga", 0.3137, 0.2217, 0.6372], ["O", 0.5396, 0.0058, 0.7007], ["P", 0.5055, 0.5015, 0.7605], ["O", 0.4708, 0.6079, 0.7757], ["Ga", 0.8698, 0.6486, 0.8856], ["O", 0.7441, 0.9776, 0.7026], ["O", 0.4417, 0.5302, 0.8819], ["O", 0.988, 0.3916, 0.8261], ["Ga", 0.9867, 0.0399, 0.6425], ["O", 0.18, 0.7069, 0.9327], ["O", 0.6684, 0.7958, 0.9632], ["Ga", 0.2743, 0.4155, 0.9005], ["P", 0.2078, 0.8771, 0.6396], ["O", 0.0021, 0.6971, 0.9743], ["O", 0.6668, 0.8149, 0.6118], ["O", 0.3474, 0.3659, 0.9282], ["Ga", 0.3929, 0.9496, 0.783], ["O", 0.9641, 0.4528, 0.6073], ["O", 0.6485, 0.1457, 0.6508], ["O", 0.2537, 0.0328, 0.6408], ["O", 0.512, 0.0343, 0.6086], ["Ga", 0.7308, 0.1856, 0.7868], ["Ga", 0.0707, 0.7351, 0.7777], ["Ga", 0.0064, 0.6875, 0.9376], ["O", 0.4868, 0.5975, 0.6375], ["O", 0.0719, 0.5843, 0.7933], ["Ga", 0.429, 0.8511, 0.6797], ["O", 0.0632, 0.2141, 0.7414], ["Ga", 0.6704, 0.3921, 0.8399], ["P", 0.6265, 0.6526, 0.9521], ["O", 0.6763, 0.332, 0.9652], ["P", 0.532, 0.7557, 0.6287], ["O", 0.9915, 0.025, 0.8889], ["O", 0.9674, 0.7424, 0.8546], ["O", 0.2141, 0.5224, 0.6035]]}, "structure_after_r2scan": {"lattice_angstrom": [[9.567, 5.524, 0.0], [-9.567, 5.524, 0.0], [0.0, 0.0, 49.003]], "sites_fractional": [["Ga", 0.9997, 0.4988, 0.5713], ["Ga", 0.1672, 0.8367, 0.5738], ["Ga", 0.9963, 0.003, 0.574], ["Ga", 0.176, 0.3338, 0.5759], ["Ga", 0.3298, 0.6615, 0.5755], ["Ga", 0.329, 0.178, 0.5718], ["Ga", 0.5026, 0.4956, 0.5725], ["Ga", 0.6622, 0.8358, 0.5731], ["Ga", 0.4981, 0.0015, 0.5713], ["Ga", 0.6642, 0.3294, 0.5719], ["Ga", 0.8305, 0.6682, 0.5671], ["Ga", 0.833, 0.1694, 0.5725], ["N", 0.1672, 0.6701, 0.5606], ["N", 0.3307, 0.0064, 0.5609], ["N", 0.1578, 0.1639, 0.5585], ["N", 0.3431, 0.5026, 0.5594], ["N", 0.4957, 0.8331, 0.5597], ["N", 0.5041, 0.3338, 0.5584], ["N", 0.6662, 0.6716, 0.5591], ["N", 0.8288, 1.0, 0.5604], ["N", 0.6665, 0.1669, 0.558], ["N", 0.8313, 0.5001, 0.5601], ["N", 0.9997, 0.835, 0.5604], ["N", 0.0015, 0.3326, 0.5594], ["Ga", 0.1681, 0.6675, 0.5203], ["Ga", 0.3331, 0.0014, 0.5202], ["Ga", 0.165, 0.1673, 0.5195], ["Ga", 0.3341, 0.5001, 0.5202], ["Ga", 0.4991, 0.8327, 0.52], ["Ga", 0.5005, 0.3336, 0.5191], ["Ga", 0.6647, 0.6674, 0.519], ["Ga", 0.8329, 0.0003, 0.5202], ["Ga", 0.6671, 0.1665, 0.5191], ["Ga", 0.8331, 0.4985, 0.5191], ["Ga", 0.0018, 0.8356, 0.5196], ["Ga", 0.0009, 0.3323, 0.52], ["N", 0.0, 0.5, 0.5065], ["N", 0.1667, 0.8333, 0.5065], ["N", 0.0, 0.0, 0.5065], ["N", 0.1667, 0.3333, 0.5065], ["N", 0.3333, 0.6667, 0.5065], ["N", 0.3333, 0.1667, 0.5065], ["N", 0.5, 0.5, 0.5065], ["N", 0.6667, 0.8333, 0.5065], ["N", 0.5, 0.0, 0.5065], ["N", 0.6667, 0.3333, 0.5065], ["N", 0.8333, 0.6667, 0.5065], ["N", 0.8333, 0.1667, 0.5065], ["Ga", 0.0, 0.5, 0.4666], ["Ga", 0.1667, 0.8333, 0.4666], ["Ga", 0.0, 0.0, 0.4666], ["Ga", 0.1667, 0.3333, 0.4666], ["Ga", 0.3333, 0.6667, 0.4666], ["Ga", 0.3333, 0.1667, 0.4666], ["Ga", 0.5, 0.5, 0.4666], ["Ga", 0.6667, 0.8333, 0.4666], ["Ga", 0.5, 0.0, 0.4666], ["Ga", 0.6667, 0.3333, 0.4666], ["Ga", 0.8333, 0.6667, 0.4666], ["Ga", 0.8333, 0.1667, 0.4666], ["N", 0.1667, 0.6667, 0.4535], ["N", 0.3333, 1.0, 0.4535], ["N", 0.1667, 0.1667, 0.4535], ["N", 0.3333, 0.5, 0.4535], ["N", 0.5, 0.8333, 0.4535], ["N", 0.5, 0.3333, 0.4535], ["N", 0.6667, 0.6667, 0.4535], ["N", 0.8333, 1.0, 0.4535], ["N", 0.6667, 0.1667, 0.4535], ["N", 0.8333, 0.5, 0.4535], ["N", 0.0, 0.8333, 0.4535], ["N", 1.0, 0.3333, 0.4535], ["Ga", 0.1667, 0.6667, 0.4136], ["Ga", 0.3333, 1.0, 0.4136], ["Ga", 0.1667, 0.1667, 0.4136], ["Ga", 0.3333, 0.5, 0.4136], ["Ga", 0.5, 0.8333, 0.4136], ["Ga", 0.5, 0.3333, 0.4136], ["Ga", 0.6667, 0.6667, 0.4136], ["Ga", 0.8333, 1.0, 0.4136], ["Ga", 0.6667, 0.1667, 0.4136], ["Ga", 0.8333, 0.5, 0.4136], ["Ga", 0.0, 0.8333, 0.4136], ["Ga", 1.0, 0.3333, 0.4136], ["N", 0.0, 0.5, 0.4005], ["N", 0.1667, 0.8333, 0.4005], ["N", 0.0, 0.0, 0.4005], ["N", 0.1667, 0.3333, 0.4005], ["N", 0.3333, 0.6667, 0.4005], ["N", 0.3333, 0.1667, 0.4005], ["N", 0.5, 0.5, 0.4005], ["N", 0.6667, 0.8333, 0.4005], ["N", 0.5, 0.0, 0.4005], ["N", 0.6667, 0.3333, 0.4005], ["N", 0.8333, 0.6667, 0.4005], ["N", 0.8333, 0.1667, 0.4005], ["Ga", 0.0, 0.5, 0.3606], ["Ga", 0.1667, 0.8333, 0.3606], ["Ga", 0.0, 0.0, 0.3606], ["Ga", 0.1667, 0.3333, 0.3606], ["Ga", 0.3333, 0.6667, 0.3606], ["Ga", 0.3333, 0.1667, 0.3606], ["Ga", 0.5, 0.5, 0.3606], ["Ga", 0.6667, 0.8333, 0.3606], ["Ga", 0.5, 0.0, 0.3606], ["Ga", 0.6667, 0.3333, 0.3606], ["Ga", 0.8333, 0.6667, 0.3606], ["Ga", 0.8333, 0.1667, 0.3606], ["N", 0.1667, 0.6667, 0.3475], ["N", 0.3333, 1.0, 0.3475], ["N", 0.1667, 0.1667, 0.3475], ["N", 0.3333, 0.5, 0.3475], ["N", 0.5, 0.8333, 0.3475], ["N", 0.5, 0.3333, 0.3475], ["N", 0.6667, 0.6667, 0.3475], ["N", 0.8333, 1.0, 0.3475], ["N", 0.6667, 0.1667, 0.3475], ["N", 0.8333, 0.5, 0.3475], ["N", 0.0, 0.8333, 0.3475], ["N", 1.0, 0.3333, 0.3475], ["H", 0.3333, 1.0, 0.3267], ["H", 0.1667, 0.1667, 0.3267], ["H", 0.3333, 0.5, 0.3267], ["H", 0.5, 0.8333, 0.3267], ["H", 0.6667, 0.6667, 0.3267], ["H", 0.6667, 0.1667, 0.3267], ["H", 0.8333, 0.5, 0.3267], ["H", 0.0, 0.8333, 0.3267], ["H", 1.0, 0.3333, 0.3267], ["Ga", 0.0038, 0.5001, 0.9982], ["Ga", 0.1488, 0.822, 0.0014], ["Ga", 0.9946, 0.997, 0.9972], ["Ga", 0.1624, 0.3246, 0.9998], ["Ga", 0.3318, 0.6624, 0.9995], ["Ga", 0.3322, 0.1659, 0.0013], ["Ga", 0.4993, 0.4988, 0.0032], ["Ga", 0.6688, 0.8328, 0.0011], ["Ga", 0.4969, 0.9982, 0.9979], ["Ga", 0.666, 0.3331, 0.0028], ["Ga", 0.8473, 0.6702, 0.0002], ["Ga", 0.829, 0.1658, 0.9979], ["N", 0.1679, 0.6651, 0.013], ["N", 0.325, 0.9926, 0.0113], ["N", 0.1622, 0.1599, 0.0132], ["N", 0.3283, 0.4949, 0.0131], ["N", 0.4982, 0.8297, 0.0119], ["N", 0.4988, 0.3325, 0.0145], ["N", 0.6735, 0.6656, 0.0132], ["N", 0.8323, 0.0013, 0.0122], ["N", 0.6625, 0.1636, 0.0137], ["N", 0.8376, 0.4989, 0.013], ["N", 0.9974, 0.8404, 0.0154], ["N", 0.9992, 0.3312, 0.012], ["Ga", 0.1666, 0.666, 0.0528], ["Ga", 0.3325, 0.9987, 0.0522], ["Ga", 0.165, 0.1648, 0.0527], ["Ga", 0.3314, 0.499, 0.053], ["Ga", 0.4996, 0.8333, 0.0523], ["Ga", 0.5, 0.333, 0.0539], ["Ga", 0.669, 0.6673, 0.0531], ["Ga", 0.8345, 0.0012, 0.0522], ["Ga", 0.6666, 0.1655, 0.0528], ["Ga", 0.8348, 0.5004, 0.0529], ["Ga", 0.9996, 0.8352, 0.0539], ["Ga", 0.9994, 0.3328, 0.0521], ["N", 0.0, 0.5, 0.0661], ["N", 0.1667, 0.8333, 0.0661], ["N", 0.0, 0.0, 0.0661], ["N", 0.1667, 0.3333, 0.0661], ["N", 0.3333, 0.6667, 0.0661], ["N", 0.3333, 0.1667, 0.0661], ["N", 0.5, 0.5, 0.0661], ["N", 0.6667, 0.8333, 0.0661], ["N", 0.5, 0.0, 0.0661], ["N", 0.6667, 0.3333, 0.0661], ["N", 0.8333, 0.6667, 0.0661], ["N", 0.8333, 0.1667, 0.0661], ["Ga", 0.0, 0.5, 0.106], ["Ga", 0.1667, 0.8333, 0.106], ["Ga", 0.0, 0.0, 0.106], ["Ga", 0.1667, 0.3333, 0.106], ["Ga", 0.3333, 0.6667, 0.106], ["Ga", 0.3333, 0.1667, 0.106], ["Ga", 0.5, 0.5, 0.106], ["Ga", 0.6667, 0.8333, 0.106], ["Ga", 0.5, 0.0, 0.106], ["Ga", 0.6667, 0.3333, 0.106], ["Ga", 0.8333, 0.6667, 0.106], ["Ga", 0.8333, 0.1667, 0.106], ["N", 0.1667, 0.6667, 0.1191], ["N", 0.3333, 1.0, 0.1191], ["N", 0.1667, 0.1667, 0.1191], ["N", 0.3333, 0.5, 0.1191], ["N", 0.5, 0.8333, 0.1191], ["N", 0.5, 0.3333, 0.1191], ["N", 0.6667, 0.6667, 0.1191], ["N", 0.8333, 1.0, 0.1191], ["N", 0.6667, 0.1667, 0.1191], ["N", 0.8333, 0.5, 0.1191], ["N", 0.0, 0.8333, 0.1191], ["N", 1.0, 0.3333, 0.1191], ["Ga", 0.1667, 0.6667, 0.159], ["Ga", 0.3333, 1.0, 0.159], ["Ga", 0.1667, 0.1667, 0.159], ["Ga", 0.3333, 0.5, 0.159], ["Ga", 0.5, 0.8333, 0.159], ["Ga", 0.5, 0.3333, 0.159], ["Ga", 0.6667, 0.6667, 0.159], ["Ga", 0.8333, 1.0, 0.159], ["Ga", 0.6667, 0.1667, 0.159], ["Ga", 0.8333, 0.5, 0.159], ["Ga", 0.0, 0.8333, 0.159], ["Ga", 1.0, 0.3333, 0.159], ["N", 0.0, 0.5, 0.1721], ["N", 0.1667, 0.8333, 0.1721], ["N", 0.0, 0.0, 0.1721], ["N", 0.1667, 0.3333, 0.1721], ["N", 0.3333, 0.6667, 0.1721], ["N", 0.3333, 0.1667, 0.1721], ["N", 0.5, 0.5, 0.1721], ["N", 0.6667, 0.8333, 0.1721], ["N", 0.5, 0.0, 0.1721], ["N", 0.6667, 0.3333, 0.1721], ["N", 0.8333, 0.6667, 0.1721], ["N", 0.8333, 0.1667, 0.1721], ["Ga", 0.0, 0.5, 0.212], ["Ga", 0.1667, 0.8333, 0.212], ["Ga", 0.0, 0.0, 0.212], ["Ga", 0.1667, 0.3333, 0.212], ["Ga", 0.3333, 0.6667, 0.212], ["Ga", 0.3333, 0.1667, 0.212], ["Ga", 0.5, 0.5, 0.212], ["Ga", 0.6667, 0.8333, 0.212], ["Ga", 0.5, 0.0, 0.212], ["Ga", 0.6667, 0.3333, 0.212], ["Ga", 0.8333, 0.6667, 0.212], ["Ga", 0.8333, 0.1667, 0.212], ["N", 0.1667, 0.6667, 0.2251], ["N", 0.3333, 1.0, 0.2251], ["N", 0.1667, 0.1667, 0.2251], ["N", 0.3333, 0.5, 0.2251], ["N", 0.5, 0.8333, 0.2251], ["N", 0.5, 0.3333, 0.2251], ["N", 0.6667, 0.6667, 0.2251], ["N", 0.8333, 1.0, 0.2251], ["N", 0.6667, 0.1667, 0.2251], ["N", 0.8333, 0.5, 0.2251], ["N", 0.0, 0.8333, 0.2251], ["N", 1.0, 0.3333, 0.2251], ["H", 0.3333, 1.0, 0.2459], ["H", 0.1667, 0.1667, 0.2459], ["H", 0.3333, 0.5, 0.2459], ["H", 0.5, 0.8333, 0.2459], ["H", 0.6667, 0.6667, 0.2459], ["H", 0.6667, 0.1667, 0.2459], ["H", 0.8333, 0.5, 0.2459], ["H", 0.0, 0.8333, 0.2459], ["H", 1.0, 0.3333, 0.2459], ["O", 0.7775, 0.152, 0.6097], ["O", 0.575, 0.4725, 0.7805], ["O", 0.6836, 0.8569, 0.7898], ["P", 0.8993, 0.5001, 0.6949], ["O", 0.8277, 0.8526, 0.833], ["P", 0.18, 0.5844, 0.9435], ["O", 0.3618, 0.4103, 0.7532], ["O", 0.7778, 0.6078, 0.8207], ["O", 0.1199, 0.4646, 0.6488], ["O", 0.7354, 0.6159, 0.9514], ["P", 0.5683, 0.5713, 0.8964], ["O", 0.7093, 0.6249, 0.6515], ["O", 0.8786, 0.6506, 0.7633], ["O", 0.9877, 0.1313, 0.8423], ["O", 0.9632, 0.7953, 0.9128], ["O", 0.3116, 0.639, 0.9612], ["O", 0.8143, 0.1674, 0.9613], ["P", 0.254, 0.2396, 0.9464], ["O", 0.8397, 0.7717, 0.704], ["P", 0.084, 0.4242, 0.6188], ["P", 0.9333, 0.1093, 0.7551], ["P", 0.0801, 0.1343, 0.8673], ["Ga", 0.8069, 0.3547, 0.8931], ["Ga", 0.8331, 0.9907, 0.8111], ["O", 0.4808, 0.3957, 0.65], ["O", 0.8648, 0.2476, 0.8786], ["O", 0.566, 0.0968, 0.7658], ["O", 0.5582, 0.8404, 0.7459], ["Ga", 0.1104, 0.3249, 0.6703], ["Ga", 0.7578, 0.5148, 0.7871], ["O", 0.9901, 0.9907, 0.6105], ["O", 0.917, 0.5984, 0.6721], ["O", 0.3047, 0.6869, 0.6951], ["O", 0.1849, 0.0936, 0.8554], ["O", 0.3187, 0.2883, 0.6005], ["P", 0.0309, 0.4579, 0.7986], ["O", 0.3549, 0.2209, 0.9649], ["O", 0.1843, 0.1143, 0.9271], ["O", 0.8688, 0.9218, 0.6648], ["O", 0.5782, 0.4476, 0.9071], ["O", 0.9321, 0.1796, 0.664], ["Ga", 0.835, 0.9421, 0.7007], ["O", 0.2794, 0.8532, 0.6564], ["O", 0.4948, 0.5349, 0.9661], ["O", 0.6661, 0.2603, 0.9171], ["O", 0.3795, 0.0467, 0.8157], ["O", 0.6527, 0.2937, 0.6096], ["P", 0.5731, 0.5387, 0.6368], ["Ga", 0.659, 0.1642, 0.9494], ["O", 0.1699, 0.2075, 0.6574], ["O", 0.5991, 0.5303, 0.6064], ["O", 0.1822, 0.5041, 0.9179], ["O", 0.0498, 0.5677, 0.7096], ["O", 0.0043, 0.8261, 0.8068], ["P", 0.8955, 0.7628, 0.8294], ["O", 0.0488, 0.2719, 0.6129], ["O", 0.0668, 0.8731, 0.6541], ["O", 0.7866, 0.4656, 0.867], ["Ga", 0.885, 0.7549, 0.6665], ["O", 0.7747, 0.1238, 0.8166], ["O", 0.2248, 0.5736, 0.7412], ["P", 0.5434, 0.8025, 0.7762], ["Ga", 0.004, 0.9715, 0.9253], ["O", 0.3922, 0.7445, 0.6117], ["Ga", 0.6035, 0.0167, 0.7326], ["O", 0.0488, 0.489, 0.9607], ["O", 0.6955, 0.6611, 0.8787], ["O", 0.7032, 0.3484, 0.8052], ["O", 0.4842, 0.3233, 0.8464], ["Ga", 0.7879, 0.6434, 0.7303], ["O", 0.4997, 0.0179, 0.9615], ["O", 0.6037, 0.5978, 0.7368], ["O", 0.7974, 0.1187, 0.7561], ["Ga", 0.9009, 0.2405, 0.8439], ["P", 0.6491, 0.1593, 0.6197], ["Ga", 0.3497, 0.1543, 0.8371], ["Ga", 0.7705, 0.1669, 0.676], ["O", 0.1528, 0.2695, 0.9629], ["O", 0.861, 0.3529, 0.6874], ["O", 0.8675, 0.5308, 0.9155], ["O", 0.1637, 0.829, 0.6115], ["O", 0.2287, 0.8841, 0.7649], ["O", 0.1561, 0.2884, 0.876], ["P", 0.1934, 0.5672, 0.7108], ["Ga", 0.6832, 0.428, 0.9346], ["O", 0.1563, 0.4374, 0.7924], ["O", 0.9654, 0.0759, 0.7837], ["O", 0.5767, 0.6661, 0.9217], ["O", 0.964, 0.9463, 0.9612], ["O", 0.1715, 0.4247, 0.7015], ["O", 0.4422, 0.8322, 0.7914], ["Ga", 0.1966, 0.4109, 0.7577], ["O", 0.7968, 0.4925, 0.7168], ["O", 0.9115, 0.371, 0.7782], ["O", 0.5332, 0.8476, 0.6554], ["O", 0.9148, 0.9945, 0.7351], ["Ga", 0.3195, 0.2411, 0.6359], ["O", 0.4786, 0.9969, 0.7064], ["P", 0.5067, 0.5275, 0.761], ["O", 0.4759, 0.6352, 0.7766], ["Ga", 0.8592, 0.6521, 0.8858], ["O", 0.7326, 0.0356, 0.703], ["O", 0.4319, 0.5352, 0.8823], ["O", 0.9893, 0.414, 0.8283], ["Ga", 0.9836, 0.0715, 0.6412], ["O", 0.1682, 0.7084, 0.9321], ["O", 0.6629, 0.7984, 0.9634], ["Ga", 0.2653, 0.4201, 0.9008], ["P", 0.2013, 0.9056, 0.639], ["O", 0.9971, 0.7028, 0.9742], ["O", 0.649, 0.8269, 0.6119], ["O", 0.3377, 0.364, 0.9275], ["Ga", 0.3915, 0.9721, 0.7838], ["O", 0.9759, 0.4636, 0.6092], ["O", 0.6441, 0.1558, 0.6511], ["O", 0.2959, 0.0643, 0.6347], ["O", 0.5157, 0.0312, 0.609], ["Ga", 0.7349, 0.2049, 0.7862], ["Ga", 0.0685, 0.7587, 0.7793], ["Ga", 0.9954, 0.6904, 0.9377], ["O", 0.4819, 0.6141, 0.6393], ["O", 0.0685, 0.6103, 0.7964], ["Ga", 0.4113, 0.868, 0.68], ["O", 0.0575, 0.2459, 0.7447], ["Ga", 0.6655, 0.4084, 0.8388], ["P", 0.6191, 0.6554, 0.9522], ["O", 0.6699, 0.3339, 0.9655], ["P", 0.5143, 0.767, 0.629], ["O", 0.9863, 0.0333, 0.889], ["O", 0.9613, 0.7503, 0.8556], ["O", 0.214, 0.5012, 0.6006]]}, "definitions": "The barrier for holes is the channel's valence edge less the insulator's, and that for electrons is the insulator's conduction edge less the channel's. By our own rule, the glass's valence edge passes over one filled level for every 20 anions, which in oxides usually puts it 0.2 to 0.7 eV under the highest, and with nitrogen can put it further. Its conduction edge passes over up to as many empty levels that are spread over fewer than ten atoms.", "run_times": ["r²SCAN and HSE06 on the channel's crystal (4 atoms): 11 s on 16 vCPUs (Intel Xeon).", "melt, quench and vibrations of the glass with PET-MAD, 6 runs (116 atoms): 2,805 to 2,894 s each on 4 vCPUs (AMD EPYC).", "r²SCAN relaxation of the glass in the DFT code, 6 runs (116 atoms): 297 to 916 s each on 16 vCPUs (AMD EPYC, Intel Xeon).", "levels of the glass in the DFT code, once with HSE06 and twice with dielectric-dependent PBE0, 6 runs (116 atoms): 390 to 702 s each on 16 vCPUs (AMD EPYC, Intel Xeon).", "melt and quench of the insulator on the channel with PET-MAD, 10 runs (299 atoms): 744 to 16,511 s each on 16 vCPUs (AMD EPYC, Intel Xeon).", "r²SCAN relaxation of the stack in the DFT code, 10 runs (389 atoms): 490 to 1,019 s each on 16 vCPUs (AMD EPYC, Intel Xeon)."]}